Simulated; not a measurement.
{"formula": "Ag2Au6Sn", "space_group": "C2/m", "property": "plasma frequency and Fermi velocity", "method": {"name": "r²SCAN", "program": "The DFT code and BoltzTraP2 26.3.1", "known_error": "In our tests on 28 metals, its plasma frequencies missed the measured ones by 13% in the median and were mostly too high, most of all in the magnets Fe and FeSn, at 1.7 and 2.6 times the measured."}, "notes": ["BoltzTraP2 interpolated the bands from 2684 irreducible k-points. The sums over the Fermi surface are at 300 K, without spin–orbit coupling. The plasma frequency is Drude's, unscreened. All electrons are taken to have one mean free path λ, which isn't calculated. Correlations that make electrons heavier are left out."], "structure": {"cell": {"a": 9.124, "b": 4.26, "c": 8.729, "beta": 106.19}, "sites": [["Ag", "4i", 0.3242, 0, 0.7684], ["Au", "4i", 0.0055, 0, 0.3358], ["Au", "4i", 0.3359, 0, 0.445], ["Au", "4i", 0.3373, 0, 0.1127], ["Sn", "2a", 0, 0, 0]], "relaxed_in": "r²SCAN", "starting_structure": "a calculated one from the Alexandria database"}, "values": {"plasma_frequency_eV": 6.76, "rms_fermi_velocity_1e5_m_per_s": 10.5, "resistivity_times_mean_free_path_1e-16_ohm_m2": 11.8, "lowest_plasma_frequency_eV": 6.43, "highest_plasma_frequency_eV": 7.01, "resistivity_times_mean_free_path_along_best_axis_1e-16_ohm_m2": 11.2, "resistivity_times_mean_free_path_along_worst_axis_1e-16_ohm_m2": 13.0}, "ground_state": {"method": "r²SCAN", "program": "dft", "energy_above_hull_meV_per_atom": 44, "magnetic_order": "none"}, "notes_on_the_results": {"notes": ["The plasma frequency is 7.01 eV at 6° from [10−1], 6.81 along b and 6.43 at 9° from [101], with a root mean square of 6.76. On their own k-mesh, these sums have 0.29 states per eV and atom at the Fermi level.", "The resistivity times λ is 11.2 × 10⁻¹⁶ Ω m² at 8° from [10−1], 11.5 along b and 13.0 at 10° from [101], with a harmonic mean of 11.8."]}, "run_times": {"this_property": ["r²SCAN single point with band energies, 10 runs (9 atoms, 288 k-points): from 14 s (bands at 163 k-points) to 25 s (bands at 895 k-points) on 16 vCPUs (AMD EPYC), summing to 3.4 min.", "BoltzTraP2, band interpolation and Boltzmann transport, 4 runs (9 atoms, 5 bands): from 12 s (163 irreducible k-points) to 55 s (2,684 irreducible k-points) on 4 vCPUs (AMD EPYC), summing to 97 s.", "Together these used 61 vCPU-minutes."]}}